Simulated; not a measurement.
{"formula": "Pu2Ir5B4", "space_group": "Fmmm", "property": "Bader charges", "method": {"name": "r²SCAN, with Bader's analysis of the density", "program": "our DFT code", "known_error": "In our tests on over 100 crystals, our DFT code's and VASP's mean charges of an element differed by 0.01 e in the median, and by about 0.3 e at most, in perchlorates, where our DFT code's match a calculation with all the electrons."}, "notes": ["Sites are numbered by element in the order of the structure's list, and are given only where an element's atoms differ by 0.05 e or more.", "A Bader charge is not an oxidation state: in a salt it's usually smaller, and in an alloy it also counts how the atoms share the space.", "Our own script averages the atoms' charges, and gives any maximum of the density on a bond between two like atoms of a non-metal or metalloid to those atoms.", "Electrons between the atoms, as in an electride, count as an atom's unless the density has a maximum there.", "The values leave out spin–orbit coupling.", "The remaining notes are on the crystal's structure and ground state.", "A partly filled 5f shell has several states in r²SCAN, and a calculation can end in one that is up to 0.1 eV per atom above the lowest, with another gap and another ranking of the magnetic orders. In our tests, r²SCAN's volumes for metals with moments on plutonium ran from 6% too small to 10% too large.", "The ground state's moments on plutonium are the spins alone, without the orbital moments that spin–orbit coupling brings. The real moments on plutonium, and their order, may be quite different, and in many such metals they vanish.", "DFT can miss strong correlation in the 5f bands of plutonium, so the real states at the Fermi level may be quite different.", "r²SCAN can give a metal moments that are too large, or that the real one lacks, and can choose the wrong order."], "structure": {"cell": {"a": 5.503, "b": 9.929, "c": 11.278}, "sites": [["Pu", "8i", 0, 0, 0.3613], ["Ir", "4a", 0, 0, 0], ["Ir", "8e", 0.25, 0.25, 0], ["Ir", "8f", 0.25, 0.25, 0.25], ["B", "16m", 0, 0.1582, 0.1319]], "relaxed_in": "r²SCAN", "starting_structure": "a calculated one from the Open Quantum Materials Database"}, "values": {"mean_charges_e": {"Pu": 1.48, "Ir": -0.64, "B": 0.06}, "charges_of_unlike_sites_e": {"Ir1": -0.76, "Ir2": -0.46, "Ir3": -0.76}, "mean_basin_volumes_Å3": {"Pu": 18.9, "Ir": 17.2, "B": 7.5}}, "ground_state": {"method": "r²SCAN", "program": "our DFT code", "energy_above_hull_meV_per_atom": 0, "magnetic_order": "ferromagnetic"}, "run_times": {"this_property": ["Our DFT code, r²SCAN single point with Bader charges (11 atoms, 768 k-points, spin-polarised): 31 s on 16 vCPUs (AMD EPYC)."]}}